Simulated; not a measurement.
{"formula": "C4H6N8S2", "space_group": "P2_1/c", "property": "point defect", "of": {"defect": "N vacancy", "site_is_one_of": [["N", "4e", 0.0027, 0.5654, 0.3876], ["N", "4e", 0.0097, 0.1541, 0.7306], ["N", "4e", 0.0691, 0.7152, 0.494], ["N", "4e", 0.146, 0.699, 0.1955], ["N", "4e", 0.1536, 0.6257, 0.4405], ["N", "4e", 0.1696, 0.225, 0.7815], ["N", "4e", 0.1806, 0.6995, 0.7569], ["N", "4e", 0.188, 0.117, 0.0947]]}, "method": {"name": "HSE06 supercell at one k-point, with the atoms held where r²SCAN+rVV10 left them after a search in PBEsol, and corrected for its size", "program": "VASP 6.6.1, with our DFT code for the band gap and the permittivities, and pydefect 0.10.1 for the correction", "known_error": "Seven anion vacancies' levels were 0.5 eV from measured ones on average."}, "notes": ["Only the nearest neighbours are listed, so longer bonds may be left out.", "The remaining notes are on the crystal's structure and ground state.", "In a crystal of molecules, the gap in r²SCAN+rVV10 was typically 35 to 45% narrower than by G₀W₀ in our tests."], "caution": "Some of these results are doubtful; see the notes after them.", "values": {"host_band_gap_eV": 4.56, "stable_charges": [0, -1], "further_charges_may_be_stable": true, "transition_levels": [{"charges": "0/-1", "above_valence_band_eV": 4.09, "below_conduction_band_eV": 0.47}]}, "structure": {"cell": {"a": 6.236, "b": 8.211, "c": 17.214, "beta": 99.94}, "sites": [["C", "4e", 0.07, 0.1833, 0.3277], ["C", "4e", 0.1444, 0.2085, 0.0291], ["C", "4e", 0.3225, 0.6194, 0.1656], ["C", "4e", 0.3964, 0.066, 0.1387], ["H", "4e", 0.2846, 0.6222, 0.1014], ["H", "4e", 0.3669, 0.0138, 0.1939], ["H", "4e", 0.3371, 0.4939, 0.1867], ["H", "4e", 0.4703, 0.5238, 0.6048], ["H", "4e", 0.4708, 0.6869, 0.1872], ["H", "4e", 0.4957, 0.671, 0.3499], ["N", "4e", 0.0027, 0.5654, 0.3876], ["N", "4e", 0.0097, 0.1541, 0.7306], ["N", "4e", 0.0691, 0.7152, 0.494], ["N", "4e", 0.146, 0.699, 0.1955], ["N", "4e", 0.1536, 0.6257, 0.4405], ["N", "4e", 0.1696, 0.225, 0.7815], ["N", "4e", 0.1806, 0.6995, 0.7569], ["N", "4e", 0.188, 0.117, 0.0947], ["S", "4e", 0.1821, 0.0514, 0.4037], ["S", "4e", 0.3509, 0.2102, 0.4842]], "relaxed_in": "r²SCAN+rVV10", "starting_structure": "a measured one from the Crystallography Open Database"}, "ground_state": {"method": "r²SCAN+rVV10", "program": "our DFT code", "energy_above_hull_meV_per_atom": 337, "magnetic_order": "none"}, "notes_on_the_results": {"notes": ["Charges from +3 to −1 were calculated, in a supercell of 160 atoms whose images lie 10.3 Å apart. There, at one mean-value k-point, away from Γ, VASP relaxed 16 defect structures with PBEsol, and then, with r²SCAN+rVV10, the best at each charge that the defect held. A relaxation stops, often at its first step in the second functional, once it is predicted to gain under 4 meV more in the first or 8 meV in the second, and that gain is counted. One that runs out of steps may have up to 50 meV left. The size correction (after Kumagai and Oba) uses a static permittivity of 3.2 to 4.1 by axis. Of the eight sites that N has, only three were calculated.", "VASP then ran HSE06 on two of the defect's structures and on the perfect cell, with the atoms held. Those are the states that were stable in r²SCAN or might become so, and the hybrid hasn't tested any other charge. The valence-band top is the perfect cell's highest level, moved by r²SCAN's step from its k-point to the true top, and the gap of 4.6 eV is HSE06's by our DFT code.", "As the Fermi level rises through the gap, the defect's charge seems to go from 0 to −1. (0/−1) lies 4.09 eV above the valence-band top and 0.47 eV below the conduction-band bottom. No positive state was found to be stable in the gap.", "Counting from the valence-band top, the study from r²SCAN+rVV10's energies, in the same gap, has (0/−1) at 3.92 eV.", "At a charge of 0, with one unpaired electron and 67% of the atoms' spin on one C and one N, one N atom nearby moves 1.1 Å, and then has 1 N at 1.11 Å, while 2 other N atoms move 0.6 Å. At a charge of −1, one N atom nearby moves 1.2 Å, and then has 1 N at 1.12 Å, while one other N atom moves 0.7 Å away from the site.", "At a charge of 0, HSE06 leaves a force of 1.4 eV/Å, net of any in the perfect cell, on an atom, so that state might gain up to some tenths of an eV by relaxing.", "It didn't settle on every site, so a lower one may have been missed.", "The study in r²SCAN has these doubts, which the hybrid hasn't tested. A separate search, for the crystal's doping limits, found this defect lower, with a formation energy at the valence-band top of 12.74 eV at a charge of −3, though perhaps on another site. So a stable charge or a level may be missing or wrong here.", "In the study in r²SCAN, the last electron at a charge of −1 is bound hardly more deeply, if at all, than one that traps itself in the perfect crystal, which gains 1.28 eV with its self-interaction avoided. So it may belong or pass to the host, and that charge may not be stable. HSE06 often makes so wide a gap too narrow, by a few tenths of an eV or, in the widest, by over 2 eV, so levels may lie further from one edge or both than is given, and one just inside the true gap may be missed.", "The remaining notes are on the crystal's structure and ground state.", "Its volume ends 7% smaller and its cell's c ends 7% shorter than in the measured structure from which it began. The calculation leaves out thermal and zero-point expansion."]}, "run_times": {"this_property": ["Our DFT code, r²SCAN single point, 2 runs (80 atoms): 14 s (12 k-points) and 18 s (48 k-points) on 16 vCPUs (Intel Xeon).", "Our DFT code, r²SCAN single point with band energies, 3 runs (80 atoms): from 14 s (12 k-points, bands at 13 k-points) to 39 s (12 k-points, bands at 57 k-points) on 16 vCPUs (Intel Xeon), summing to 77 s.", "Our DFT code, HSE06 single point with band energies (80 atoms, 9 k-points, bands at 1 k-point): 3.0 min on 32 vCPUs (Intel Xeon).", "Our DFT code, r²SCAN DFPT Γ-point phonons, permittivity and Born charges with their ground state (80 atoms, 12 k-points, further k-points of its own for the field's response): 11 min on 16 vCPUs (Intel Xeon).", "pydefect, finite-size charge corrections, 14 runs: 3 to 5 s each on 4 vCPUs, summing to 50 s.", "Its runs, timed or not, include those on the perfect crystal, and the semilocal search for the defect's structures."]}}